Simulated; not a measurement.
{"formula": "Ba2IrO4", "space_group": "I4/mmm", "property": "magnetic ordering temperature, exchange couplings and magnons", "method": {"name": "r²SCAN linear response, with a classical Monte Carlo", "program": "The DFT code and UppASD 6.0.2"}, "notes": ["These values belong to the calculated collinear order, which may well not be the real one, and another order would have others.", "The spins are turned slightly, with all the electrons free to relax, and the energy is mapped on E = −Σ J e·e over pairs of unit vectors, so a positive J favours parallel spins.", "The model leaves out anisotropy, which can hold a collinear order against a small gain.", "The Curie–Weiss temperature is much rougher than an ordering temperature, and can have the wrong sign where couplings compete.", "A coupling's neighbours are the number of such pairs that an atom of its first site has, on average.", "An element's sites are numbered as they come in the structure.", "The values leave out spin–orbit coupling.", "The remaining notes are on the crystal's structure and ground state.", "Without a U, r²SCAN can turn an insulating oxide or halide with moments into a metal.", "The magnetic orders were compared without spin–orbit coupling, which is strong on Ir, and can change which is lowest.", "r²SCAN can give a metal moments that are too large, or that the real one lacks, and can choose the wrong order."], "caution": "Some of these results are doubtful; see the notes after them.", "values": {"curie_temperature_K": null, "mean_field_temperature_K": null, "curie_weiss_temperature_K": 238, "model_keeps_the_order": false, "magnon_bandwidth_meV": null, "mean_spins_with_what_they_induce_μB": {"Ir": 0.85}, "chief_couplings": [{"pair": "Ir–Ir", "distance_Å": 4.01, "neighbours": 4, "J_meV": 32.8}, {"pair": "Ir–Ir", "distance_Å": 5.68, "neighbours": 4, "J_meV": -20.4}, {"pair": "Ir–Ir", "distance_Å": 7.26, "neighbours": 8, "J_meV": 0.04}, {"pair": "Ir–Ir", "distance_Å": 11.35, "neighbours": 4, "J_meV": 2.3}, {"pair": "Ir–Ir", "distance_Å": 12.69, "neighbours": 8, "J_meV": 1.8}]}, "structure": {"cell": {"a": 4.013, "c": 13.364}, "sites": [["Ba", "4e", 0, 0, 0.3547], ["Ir", "2a", 0, 0, 0], ["O", "4c", 0, 0.5, 0], ["O", "4e", 0, 0, 0.1544]], "relaxed_in": "r²SCAN", "starting_structure": "a calculated one from the Materials Project"}, "measured": ["The measured magnetic order is antiferromagnetic, k = (1/2, 1/2, 0), at 50 K, by resonant magnetic x-ray scattering, on a single crystal (Boseggia et al., arXiv:1212.5912, 2012).", "The measured Néel temperature is 243 K, by resonant magnetic x-ray scattering, on a single crystal (Boseggia et al., arXiv:1212.5912, 2012).", "A real order can be non-collinear, or repeat over a longer distance than any of the few arrangements that are calculated."], "ground_state": {"method": "r²SCAN", "program": "dft", "energy_above_hull_meV_per_atom": 14, "magnetic_order": "ferromagnetic", "kind_of_order_is_decided_in_this_method": false}, "notes_on_the_results": {"notes": ["An oxide or a halide without a gap is often a false metal, whose couplings can be far from the real crystal's.", "In this calculation it is a metal. The moment on O1 (0.12 μB) counts as induced, and not as a spin. Induced moments are by Hirshfeld's partitioning.", "All of one atom's couplings add up to: Ir +61.5 meV. The model fades them out between 12 and 24 Å, and each sum is of the faded ones, though the chief couplings are given whole.", "Cooled in UppASD, the model ends in a spiral or canted state, 8.3 meV per spin below this order. That gain is 21.2% of the cooled state's energy. In that state the Ir–Ir pairs at 4.01 Å that are parallel in this order have a mean cosine of 0.00, and the Ir–Ir pairs at 5.68 Å that are parallel in this order have a mean cosine of −1.00.", "In a classical Monte Carlo (UppASD) the cooled state orders at 95 K, against 302 K in mean field. Since that state isn't the collinear order that was calculated, neither of its temperatures is given as a value. Couplings from small turns may not hold so far from the calculated order, so they suggest only that turning some spins would lower it. In one direction its order has next to no stiffness, since its layers or chains are hardly coupled or since couplings cancel, and a lone layer or chain of such spins never quite orders. So the Monte Carlo's figure is only an estimate: the temperature at which the order spreads across the finite sample that was simulated, or across one of its layers. Whether and where the real crystal orders would depend on its anisotropy and on quantum fluctuations, which are left out.", "The response is on a k-mesh of 864 points, with a smearing of 0.1 eV.", "A metal's distant couplings converge slowly. In our test on 142 metals of up to 16 atoms, by the force theorem, a k-mesh 1.5 times as fine, with the couplings faded out by 36 Å, changed the mean-field temperature by a median 1%. It changed those stiffnesses and magnon speeds that we would give as values by a median 3%, and one in ten by over 14%, and it reversed the order's stability against small turns in 9 of the metals.", "The remaining notes are on the crystal's structure and ground state.", "The magnetic order is undecided, since the lowest states are too close to rank with confidence."]}, "run_times": {"this_property": ["r²SCAN single point (7 atoms, 147 k-points, spin-polarised, light settings): 7 s on 4 vCPUs (AMD EPYC).", "r²SCAN single point with exchange couplings (7 atoms, 864 k-points, spin-polarised): 3.0 min on 4 vCPUs (Intel Xeon).", "UppASD, classical Heisenberg Monte Carlo temperature scan with the model's ground state (1 spin and 267 couplings per cell, supercells of some thousands of spins): 7.9 min on 2 vCPUs (AMD EPYC).", "Together these used 28 vCPU-minutes."]}}